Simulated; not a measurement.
{"formula": "Gd(SO4)Cl", "space_group": "P2_1/c", "property": "magnetic ground state among collinear orders", "method": {"name": "r²SCAN", "program": "dft", "known_error": "On compounds whose moments are Gd's in our tests, it told rightly whether a magnet has a net moment or is an antiferromagnet in 74 of 88, and gave a net moment to 14 of the 68 antiferromagnets. Its competing phases and elements may have used one too. Put on one zero, their energies agreed within 0.13 meV per atom in nine of ten, but about one magnetic run in fifty ended in another state."}, "notes": ["The moments are spins alone, and a site's is that within a sphere whose radius is about 0.4 of its atom's shortest bond.", "The gap in r²SCAN is typically 20 to 30% too narrow, by our tests."], "caution": "Some of these results are doubtful; see the notes after them.", "structure": {"cell": {"a": 9.469, "b": 6.579, "c": 6.811, "beta": 104.99}, "sites": [["Gd", "4e", 0.2363, 0.0967, 0.1737], ["S", "4e", 0.3571, 0.5597, 0.2089], ["Cl", "4e", 0.0302, 0.1367, 0.8058], ["O", "4e", 0.2796, 0.0721, 0.5323], ["O", "4e", 0.281, 0.7458, 0.6961], ["O", "4e", 0.3462, 0.0579, 0.889], ["O", "4e", 0.4919, 0.0896, 0.2972]], "relaxed_in": "r²SCAN", "starting_structure": "a calculated one from the Materials Project"}, "values": {"magnetic_order": "antiferromagnetic", "kind_of_order_is_decided_in_this_method": false, "net_moment_μB_per_formula_unit": 0.0, "site_moments_μB": {"Gd": [6.87, -6.87]}, "list_of_orders": [{"order": "the ground state's order (spins opposed in all of the Gd–Gd pairs at 3.96 Å, none at 4.67 Å, all at 5.84 Å, all at 5.86 Å and none at 5.90 Å)", "energy_meV_per_magnetic_atom": -0.3}, {"order": "spins opposed in all of the Gd–Gd pairs at 3.96 Å, none at 4.67 Å, none at 5.84 Å, all at 5.86 Å and all at 5.90 Å", "energy_meV_per_magnetic_atom": -0.2}, {"order": "spins opposed in half of the Gd–Gd pairs at 3.96 Å, none at 4.67 Å, half at 5.84 Å, half at 5.86 Å and none at 5.90 Å", "energy_meV_per_magnetic_atom": -0.2}, {"order": "spins opposed in half of the Gd–Gd pairs at 3.96 Å, none at 4.67 Å, half at 5.84 Å, half at 5.86 Å and all at 5.90 Å", "energy_meV_per_magnetic_atom": -0.1}, {"order": "parallel spins", "energy_meV_per_magnetic_atom": 0}]}, "ground_state": {"method": "r²SCAN", "program": "dft", "energy_above_hull_meV_per_atom": 0}, "notes_on_the_results": {"notes": ["By their coarse meshes of k-points, the list's energies can be several meV off.", "The lowest orders that were compared lie within 1 meV per magnetic atom of each other, so in this method the crystal would order only below about 10 K, if at all, unless other pairs of spins couple more strongly.", "The magnetic order is undecided, since the lowest states are too close to rank with confidence. One of them has a net moment of 3.5 μB per formula unit, and the values are for another. Spins are opposed in all of the Gd–Gd pairs at 3.96 Å and in none at 4.67 Å. The spins form alternating (120) layers, 1.5 Å apart. The pairs that Cl bridges at over 140° are Gd–Cl–Gd at 5.86 Å (163°), all opposed.", "This is the lowest state found from 14 collinear starts. The list's distances and energies, per Gd, are from rougher runs with fewer k-points, on the structure relaxed from parallel spins. With the full k-points, and relaxed only where that promised a gain, this state lies 0.3 meV per Gd below parallel spins. Relaxing this order promised next to no gain, so its structure is the one to which the parallel start relaxed. The gap depends on the order: in r²SCAN and on the same k-points, another state, with a net moment of 3.5 μB per formula unit, has a gap that is 0.05 eV narrower. The list leaves out further states, from −0.1 up."]}}